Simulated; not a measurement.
{"formula": "CsUS3", "space_group": "Pm-3m", "property": "refractive index and optical absorption", "method": {"name": "r²SCAN+rVV10 by independent particles, moved to HSE06's gap, without excitons, local fields, phonons or spin–orbit coupling", "program": "dft", "known_error": "We have no test on magnets, and in our tests on 54 other crystals with direct gaps over 1.2 eV, it missed the refractive index measured below the gap by 3% on average."}, "notes": ["In a magnet one shift for all transitions is crude, and those within an ion's own shell, which colour many such crystals, are missing. With uranium, spin–orbit coupling could lower the edge by anything from almost nothing to about 1.2 eV, and no value from this spectrum is corrected for that. If p, d or f levels of uranium form a band edge, spin–orbit coupling mixes them, which can brighten a weak or forbidden transition, though not one that parity forbids. r²SCAN+rVV10 misplaces the f levels of uranium, so the transitions from or to them are unreliable.", "Spin–orbit coupling, which is left out, splits a partly filled f shell, and may change the gap and this spectrum markedly.", "The onsets share the error of HSE06's gap. We have no test on such magnets, and in our tests on four magnetic dioxides of actinides HSE06 missed the measured gap by 0.3 eV on average.", "The remaining notes are on the crystal's structure and ground state.", "A partly filled 5f shell has several states in r²SCAN, and a calculation can end in one that is up to 0.1 eV per atom above the lowest, with another gap and another ranking of the magnetic orders.", "The ground state's moments on uranium are the spins alone, without the orbital moments that spin–orbit coupling brings. The real moments on uranium, and their order, may be quite different, or they may vanish.", "r²SCAN puts the filled 5f levels of uranium too high and the empty ones too low, so the real gap may be much wider than r²SCAN's.", "r²SCAN+rVV10 can choose the wrong magnetic order, or give one to a crystal that really has none."], "caution": "Some of these results are doubtful; see the notes after them.", "structure": {"cell": {"a": 5.22}, "sites": [["Cs", "1a", 0, 0, 0], ["U", "1b", 0.5, 0.5, 0.5], ["S", "3c", 0, 0.5, 0.5]], "relaxed_in": "r²SCAN+rVV10", "starting_structure": "a calculated one from the Alexandria database"}, "values": {"refractive_index_at_long_wavelengths": 2.84, "electronic_permittivity": 8.06, "refractive_index_at_589_nm": 2.78, "abbe_number": null, "onset_of_direct_absorption_at_1_per_μm_eV": 1.54, "onset_above_band_gap_eV": 0.0, "onset_of_direct_absorption_at_10_per_μm_eV": 1.67, "direct_absorption_at_589_nm_per_μm": 27, "efficiency_of_an_ideal_solar_cell_0.5_μm_thick_by_direct_absorption_percent": 31.4}, "ground_state": {"method": "r²SCAN+rVV10", "program": "dft", "energy_above_hull_meV_per_atom": 0, "magnetic_order": "antiferromagnetic"}, "notes_on_the_results": {"notes": ["Every transition is moved up by 0.56 eV, which makes the least direct gap 1.54 eV, as in HSE06. That is also its band gap.", "The transition across r²SCAN+rVV10's least direct gap is weak: its Kane energy 2|p|²/m is 0.81 eV, as a mean over polarisations. Several states lie at each end, and the Kane energy is summed over those at one end. The first transition at that point whose mean Kane energy is 1 eV or more lies 0.38 eV higher.", "Up to 9 eV, the mean ε₂, smoothed by 0.1 eV, has 5 peaks, of which the lowest in energy and the most prominent are 8.9 at 1.8 eV, 7.4 at 4.3 eV, 4.8 at 5.6 eV and 5.5 at 8.2 eV.", "Light of 589 nm lies above the direct gap, so the index there is the real part of a complex one, which we haven't tested and which can change fast with the wavelength. The index doesn't rise from 656 nm to 486, where it is 3.15 and 2.42, so it has no Abbe number.", "Sunlight (AM1.5G) offers 27.5 mA/cm² above the band gap of 1.54 eV, of which a film 500 nm thick on a mirror, with no reflection at its front, absorbs 27.4. With only the radiative loss of a perfect absorber with that gap, a film's efficiency would be 31.4%."]}, "run_times": {"this_property": ["HSE06 single point with band energies, 2 runs (10 atoms, 3×3×3 k-mesh, bands at 3 k-points, spin-polarised): 88 s to 2.7 min each on 16 vCPUs (Intel Xeon).", "PBEsol+U single point, 3 runs (10 atoms, 2×2×2 k-mesh, spin-polarised): 7 s to 2.6 min each on 4 vCPUs (Intel Xeon), summing to 2.8 min.", "PBEsol+U search for the lowest filling of the orbitals (10 atoms, 2×2×2 k-mesh, spin-polarised, light settings): 3.1 min on 4 vCPUs (Intel Xeon).", "r²SCAN+rVV10 single point with independent-particle optics, 2 runs (10 atoms, 5×5×5 k-mesh, spin-polarised): 50 s (1 k-point for the optics, 41 empty bands) and 7.0 min (75 empty bands, k·p interpolation between the k-points) on 4 vCPUs (Intel Xeon).", "Together these used 2.0 vCPU-hours."]}}